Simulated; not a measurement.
{"formula": "Sc6NiSe2", "space_group": "P-62m", "property": "Bader charges", "method": {"name": "r²SCAN, with Bader's analysis of the density", "program": "our DFT code", "known_error": "In our tests on over 100 crystals, our DFT code's and VASP's mean charges of an element differed by 0.01 e in the median, and by about 0.3 e at most, in perchlorates, where our DFT code's match a calculation with all the electrons."}, "notes": ["Sites are numbered by element in the order of the structure's list, and are given only where an element's atoms differ by 0.05 e or more.", "A Bader charge is not an oxidation state: in a salt it's usually smaller, and in an alloy it also counts how the atoms share the space.", "Our own script averages the atoms' charges, and gives any maximum of the density on a bond between two like atoms of a non-metal or metalloid to those atoms.", "Electrons between the atoms, as in an electride, count as an atom's unless the density has a maximum there."], "caution": "The crystal's structure or ground state is in some doubt; see the notes after the results.", "values": {"mean_charges_e": {"Sc": 1.13, "Ni": -3.2, "Se": -1.79}, "charges_of_unlike_sites_e": {"Sc1": 1.08, "Sc2": 1.18}, "mean_basin_volumes_Å3": {"Sc": 14.3, "Ni": 31.7, "Se": 29.3}}, "structure": {"cell": {"a": 7.467, "c": 3.651}, "sites": [["Sc", "3f", 0.4005, 0, 0], ["Sc", "3g", 0.7542, 0, 0.5], ["Ni", "1a", 0, 0, 0], ["Se", "2d", "1/3", "2/3", 0.5]], "relaxed_in": "r²SCAN", "starting_structure": "a calculated one from the Alexandria database"}, "ground_state": {"method": "r²SCAN", "program": "our DFT code", "energy_above_hull_meV_per_atom": 75, "magnetic_order": "ferromagnetic", "kind_of_order_is_decided_in_this_method": false}, "notes_on_the_results": {"notes": ["The remaining notes are on the crystal's structure and ground state.", "The magnetic order is undecided, since the lowest states are too close to rank with confidence. DFT often gives a metal weak moments that the real one lacks, so this one's may not be real."]}, "run_times": {"this_property": ["Our DFT code, r²SCAN single point with Bader charges (9 atoms, 686 k-points, spin-polarised): 1.9 min on 4 vCPUs (AMD EPYC)."]}}